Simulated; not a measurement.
{"formula": "CoRh6Pt", "space_group": "C2/m", "property": "magnetocrystalline anisotropy and orbital moments", "method": {"name": "r²SCAN with spin–orbit coupling, in the projected form, by second variation, summed by tetrahedra", "program": "dft", "known_error": "On 20 ferromagnetic metals in our tests, given their measured structures and orders, it had the measured easy direction for 16 and the anisotropy constant within a factor of two for 10, but another order can reverse its sign. r²SCAN has no unique form for spins that can tilt. On 60 random magnets with small cells, in the DFT code but with smearing, older PAW data and coarser k-meshes, the spin–orbit part in its multicollinear form, which we trust less, differed from the projected form's by a median of 21%, and had the other sign for 6. In the projected form, second variation came within 10% of self-consistent runs for 56 of the 58 of those that had both."}, "notes": ["With so heavy an element, second variation can be a third off a self-consistent result.", "The anisotropy is for 0 K, and includes the dipolar energy. We haven't tested the orbital moments against measurements.", "An element's sites are numbered as they come in the structure.", "The remaining notes are on the crystal's structure and ground state.", "r²SCAN puts the magnetic metals Cr, Fe and Co too low in energy beside many of their compounds, so one that has been made can seem unstable, most of all where that element is among its competing phases.", "r²SCAN can give a metal moments that are too large, or that the real one lacks, and can choose the wrong order."], "structure": {"cell": {"a": 8.483, "b": 3.802, "c": 7.575, "beta": 116.47}, "sites": [["Co", "2a", 0, 0, 0], ["Rh", "4i", 0.2457, 0, 0.3668], ["Rh", "4i", 0.2514, 0, 0.8807], ["Rh", "4i", 0.4983, 0, 0.757], ["Pt", "2c", 0, 0, 0.5]], "relaxed_in": "r²SCAN", "starting_structure": "a calculated one from the Alexandria database"}, "values": {"anisotropy_constant_MJ_per_m3": 0.84, "anisotropy_energy_meV_per_magnetic_atom": 0.57, "easy_axis": "[1 0 0.12]", "hard_axis": "[0.32 0 1]", "direction_is_clear_of_the_k_point_error": true, "orbital_moments_μB": {"spins along [1 0 0.12]": {"Co": 0.093, "Rh1": 0.022, "Rh2": 0.02, "Rh3": 0.015}, "spins along b": {"Co": 0.087, "Rh1": 0.021, "Rh2": 0.022, "Rh3": 0.018}}}, "ground_state": {"method": "r²SCAN", "program": "dft", "energy_above_hull_meV_per_atom": 35, "magnetic_order": "antiferromagnetic"}, "notes_on_the_results": {"notes": ["In the calculated order, spins are parallel out to 4.65 Å, and opposed in half of the Co–Co pairs at 7.10 Å and in all at 7.57 Å. The real crystal's pattern can be another.", "Spin–orbit coupling is added to the collinear state by second variation. In r²SCAN the spin moments within atomic spheres are Co ±2.25, Rh1 ±0.20, Rh2 ±0.35, Rh3 ±0.33 μB. The magnetic atoms are taken to be those of Co.", "The easiest direction is [1 0 0.12]. Spins along b cost 0.57 meV per magnetic atom more, and along [0.32 0 1], the hardest, 0.79. The barrier between the first two is K = 0.84 MJ/m³, to within about 0.20 from the k-points and how they are summed.", "In meV per magnetic atom, the energy along b less that along [1 0 0.12] is made of +0.301 from spin–orbit coupling in second variation with smearing, +0.276 from removing the smearing and −0.004 from the dipolar fields between the atoms (without a sample's shape). Half the change in each element's spin–orbit energy is Co +0.147, Rh −0.094, Pt +0.121. That splits what two elements cause together equally between them, and would add up to the first part if second order were exact. Here the shares add up to +0.174, which is far from it, so they are at best a rough guide to which element causes the anisotropy.", "Orbital moments are means over a site's atoms, projected on orthogonalised (Löwdin) atomic orbitals, in second variation, and positive where parallel to the atom's spin.", "The dipolar part is summed over the spin density of the run without spin–orbit coupling. It leaves out each atom's field on itself, taking an atom to be all the points that lie nearest to it.", "In its projected form, r²SCAN sees the spin density only along the direction that is being tested, so a tilt of the spins away from that direction has no exchange field.", "By the DFT code's own check, second variation's spin–orbit part may be off even in sign, through terms of higher order in the coupling or too coarse a k-mesh.", "The finest k-mesh has 6,075 points. The directions' energies are summed on it by tetrahedra, which have no smearing but converge more slowly with the k-mesh. The density, the spin and orbital moments and the elements' shares have a Gaussian smearing of 0.1 eV. The PAW data and the cutoff, of 627 eV, are the defaults of the DFT code."]}, "run_times": {"this_property": ["r²SCAN single point (16 atoms, 225 k-points, spin-polarised): 65 s on 8 vCPUs (Intel Xeon).", "NumPy and SciPy, dipolar sum over the spin density: 8 s on 8 vCPUs (Intel Xeon).", "r²SCAN single point with force-theorem magnetic anisotropy, continued from the converged state, 2 runs (16 atoms, 225 k-points, spin-polarised): 12 min (1,800-point k-mesh for the non-self-consistent bands) and 38 min (6,075-point k-mesh for the non-self-consistent bands) on 8 vCPUs (Intel Xeon).", "Together these used 6.9 vCPU-hours."]}}